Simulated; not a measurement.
{"formula": "Pd8SiTe2", "space_group": "C2/m", "property": "Bader charges", "method": {"name": "r²SCAN, with Bader's analysis of the density", "program": "our DFT code", "known_error": "In our tests on over 100 crystals, our DFT code's and VASP's mean charges of an element differed by 0.01 e in the median, and by about 0.3 e at most, in perchlorates, where our DFT code's match a calculation with all the electrons."}, "notes": ["Sites are numbered by element in the order of the structure's list, and are given only where an element's atoms differ by 0.05 e or more.", "A Bader charge is not an oxidation state: in a salt it's usually smaller, and in an alloy it also counts how the atoms share the space.", "Our own script averages the atoms' charges, and gives any maximum of the density on a bond between two like atoms of a non-metal or metalloid to those atoms.", "Electrons between the atoms, as in an electride, count as an atom's unless the density has a maximum there.", "The values leave out spin–orbit coupling."], "structure": {"cell": {"a": 14.302, "b": 4.23, "c": 6.536, "beta": 113.44}, "sites": [["Pd", "4i", 0.0818, 0, 0.4139], ["Pd", "4i", 0.1643, 0, 0.9475], ["Pd", "4i", 0.3122, 0, 0.7223], ["Pd", "4i", 0.4708, 0, 0.1713], ["Si", "2a", 0, 0, 0], ["Te", "4i", 0.3282, 0, 0.3314]], "relaxed_in": "r²SCAN", "starting_structure": "a calculated one from the Alexandria database"}, "values": {"mean_charges_e": {"Pd": -0.18, "Si": 0.87, "Te": 0.28}, "charges_of_unlike_sites_e": {"Pd1": -0.21, "Pd2": -0.18, "Pd3": -0.06, "Pd4": -0.26}, "mean_basin_volumes_Å3": {"Pd": 16.5, "Si": 10.8, "Te": 19.3}}, "ground_state": {"method": "r²SCAN", "program": "our DFT code", "energy_above_hull_meV_per_atom": 43, "magnetic_order": "none"}, "run_times": {"this_property": ["Our DFT code, r²SCAN single point with Bader charges (11 atoms, 512 k-points): 17 s on 16 vCPUs (AMD EPYC)."]}}